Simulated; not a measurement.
{"material": "amorphous SiO₂/largely crystalline HfO₂ with an oxide layer of 50% Mo and 50% P", "family": "dipole layers between amorphous silica and largely crystalline hafnia", "design": {"dopant": "Mo", "codopant": "P", "share": 50}, "added_cations_1e14_per_cm2": {"Mo": 3.63, "P": 3.63}, "method": "Learned potentials made this structure. NEP89 quenched the two films, and PET-MAD relaxed them, and then, with every mass set to 25 u, melted the middle of the stack at 5000 K, held it at 3200 K for 4.5 ps, cooled it to 1400 K in 9 ps and then to 100 K, and relaxed it. r²SCAN at 500 eV (PAW, Γ point, dipole correction) then relaxed it for up to 12 steps, towards 0.12 eV/Å. Atoms tagged 0 stayed where the potentials put them, and those tagged 2 moved as one body. The undoped stacks' and crystalline oxides' values were calculated beforehand in the DFT code, with the same PAW files. A threshold shift is the vacuum step of a blank, which is the same stack with a layer of HfO₂, less this stack's. In trials with P alone, no chain of bonds joined the silica to the hafnia in 3 of 16 cells. The shift of such a cell is that of two separate faces with the oxide between them, and not of a bonded gate stack.", "check_against_measurements": "This method missed its check: for six elements, differences between mean shifts were 0.32 V off, where 0.25 was allowed and predicting no change gives 0.44. That supports a large change's direction, and not its size. The other quantities are unchecked. No measured shift was compared for Mo. No measured shift was compared for P.", "limits": "There is no silicon channel, gate metal or fixed charge, and the layer was put at the interface by hand. The potentials have no explicit long-range electrostatics. PET-MAD's energies favour large dipoles more than r²SCAN's do, so it probably exaggerates differences between layers. The slab's free faces can set its gap. The melt's height is fixed by an assumed volume for each oxide, which the added thickness mostly repeats.", "note": "This is one small glass. Its step scatters from glass to glass by 0.6 to 1.2 V, depending on the layer, so only the mean of many is a prediction. A state's shares are as the DFT code divides it among the atoms, and another division would give other shares.", "zero_of_the_shifts": "The blank only adds HfO₂ to HfO₂, which should shift nothing, yet its vacuum step lies 0.26 ± 0.05 V from that of the stack with no layer, for an unknown cause. So the zero of these shifts is unsure by about that much, and those from the blank were mostly more negative than the measured ones.", "threshold_shift_of_all_cells_V": {"mean": -0.335, "standard_error": 0.084, "cells": 124, "mean_from_the_stack_with_no_layer": -0.061}, "r2SCAN": {"vacuum_step_hafnia_less_silica_eV": 0.504, "slab_gap_eV": 1.049, "highest_filled_state_shares": {"Si": 0.0, "O": 0.95, "Hf": 0.0, "Mo": 0.01, "P": 0.04}, "lowest_empty_state_shares": {"Si": 0.01, "O": 0.38, "Hf": 0.0, "Mo": 0.59, "P": 0.02}, "threshold_shift_V": -1.908, "largest_force_left_eV_per_angstrom": 2.405, "dopants": {"Mo": {"effective_coordination_number": 3.93, "oxygen_bond_angstrom": 1.796, "share_of_its_oxygens_on_Si": 0.11, "share_of_its_oxygens_on_Hf": 0.22}, "P": {"effective_coordination_number": 3.87, "oxygen_bond_angstrom": 1.543, "share_of_its_oxygens_on_Si": 0.25, "share_of_its_oxygens_on_Hf": 0.19}}, "Si_O_Si_bridges": 45, "oxygens_on_one_Si": 6, "O_O_bonds": 0}, "structure_from_the_learned_potentials": {"cell_angstrom": [10.5, 10.5, 30.0], "elements": "Si O Si O O Si Si O Si O O O O Si O Si O O O O Si O Si O O Si Si Si O O O O Si O O Si O O O Si O O O Si O Si O O O O O O O Si Si O O O O O O O Si Si Si O Si O O Si O O O Hf O O O Hf Hf O Hf O O O O O O O O O O Hf O O O Hf O O O Hf O O O O O Hf O O O Hf O Hf O Hf Hf O Hf O O O O O Hf Hf O Hf Hf O O O Hf O Hf Hf O O Hf O O O Hf O Hf Hf O O O O Mo O O O P O O O O O P O Mo O Mo O O O P Mo O O P O O O", "tags": "000011000110111111111010000111101010110101001101010011001110000000001100122111212212122122211111112122112221221221221211122211112212211221222111111111111111111111111111111111", "positions_angstrom": [[4.75, 7.036, 8.395], [2.42, 5.132, 5.649], [0.911, 1.338, 5.914], [9.968, 1.146, 5.145], [8.308, 2.189, 11.657], [7.362, 5.738, 9.047], [4.015, 5.354, 6.027], [6.361, 6.863, 8.605], [9.177, 10.267, 5.578], [10.404, 8.777, 9.28], [5.953, 0.446, 11.573], [8.077, 5.046, 7.748], [2.652, 10.444, 15.402], [4.43, 0.362, 10.943], [6.493, 4.743, 9.954], [3.646, 5.949, 12.828], [1.789, 2.188, 9.77], [0.513, 2.323, 12.003], [4.608, 0.784, 9.332], [2.307, 8.041, 9.396], [2.389, 3.616, 9.277], [4.184, 5.686, 7.636], [3.306, 7.916, 10.678], [8.884, 2.545, 7.86], [4.571, 6.675, 5.239], [6.017, 2.934, 6.002], [1.333, 4.062, 6.243], [6.856, 1.714, 11.039], [4.624, 3.621, 15.436], [10.446, 6.586, 11.36], [3.855, 9.368, 10.931], [9.097, 10.41, 7.218], [0.341, 5.402, 10.217], [2.568, 8.235, 5.258], [3.199, 1.233, 11.651], [8.727, 3.839, 6.887], [2.797, 7.045, 11.933], [7.081, 1.391, 9.454], [7.56, 3.459, 5.797], [10.165, 9.84, 10.418], [10.188, 4.301, 6.25], [5.743, 2.846, 11.32], [1.618, 2.688, 5.408], [0.97, 7.788, 8.611], [0.391, 6.26, 8.838], [9.625, 3.165, 11.79], [4.386, 8.223, 7.335], [9.777, 4.179, 10.46], [6.209, 0.022, 7.254], [9.612, 0.668, 9.662], [0.701, 8.116, 7.076], [10.209, 9.089, 5.058], [1.801, 4.75, 10.322], [1.64, 1.42, 11.202], [6.171, 10.5, 5.624], [0.667, 1.459, 7.514], [8.37, 6.663, 10.061], [3.986, 3.727, 9.541], [4.42, 7.016, 9.954], [5.818, 1.536, 5.163], [7.659, 10.104, 5.048], [1.819, 3.884, 7.764], [4.148, 8.184, 5.712], [5.887, 1.155, 8.364], [1.2, 8.951, 5.772], [4.926, 4.071, 5.61], [9.696, 1.158, 8.104], [5.078, 9.391, 5.123], [0.962, 10.4, 11.201], [5.125, 4.146, 10.632], [1.77, 10.483, 5.784], [5.759, 2.565, 7.573], [6.951, 9.575, 19.331], [4.32, 2.577, 24.528], [0.32, 9.581, 22.939], [6.673, 4.306, 21.246], [4.738, 6.749, 13.734], [5.594, 9.578, 20.841], [6.986, 7.827, 23.425], [3.618, 9.21, 17.986], [4.323, 6.076, 24.526], [3.177, 0.828, 24.949], [1.454, 0.894, 21.278], [5.619, 7.826, 24.897], [1.506, 7.787, 21.258], [0.322, 6.079, 22.939], [5.571, 9.58, 22.941], [9.398, 4.314, 21.158], [0.368, 4.327, 24.894], [8.096, 2.577, 23.136], [8.099, 6.078, 23.134], [2.704, 4.365, 19.683], [6.747, 7.816, 21.294], [9.178, 5.972, 19.346], [4.161, 4.346, 21.145], [5.294, 6.117, 20.798], [7.008, 6.055, 15.316], [1.344, 2.702, 19.395], [8.427, 4.328, 24.947], [0.033, 6.048, 20.847], [5.568, 2.579, 22.94], [3.179, 7.828, 24.948], [9.104, 2.695, 19.285], [2.512, 7.059, 17.251], [0.317, 2.576, 22.936], [9.572, 2.576, 24.524], [3.176, 4.328, 24.952], [0.318, 0.863, 16.068], [5.618, 4.326, 24.896], [9.575, 9.577, 24.527], [6.726, 0.882, 21.28], [9.572, 6.076, 24.524], [0.37, 0.829, 24.896], [7.934, 4.355, 19.583], [1.735, 4.328, 23.423], [2.849, 9.578, 23.137], [2.576, 1.039, 19.468], [5.571, 6.077, 22.94], [9.436, 7.899, 20.948], [6.661, 6.132, 19.382], [1.451, 4.345, 21.326], [8.429, 0.83, 24.951], [4.322, 9.578, 24.526], [6.985, 0.828, 23.426], [6.597, 2.584, 19.274], [0.189, 9.519, 20.789], [8.042, 7.693, 19.421], [2.044, 2.342, 15.145], [2.846, 2.578, 23.138], [2.85, 6.077, 23.137], [5.271, 2.581, 20.778], [5.619, 0.829, 24.898], [1.735, 0.827, 23.422], [2.658, 7.683, 19.426], [4.244, 8.051, 20.671], [8.097, 9.578, 23.143], [1.737, 7.828, 23.423], [4.25, 0.604, 20.585], [8.428, 7.825, 24.951], [0.37, 7.829, 24.895], [6.985, 4.328, 23.423], [9.45, 0.65, 20.688], [7.9, 1.024, 19.393], [10.477, 2.587, 20.823], [1.674, 9.619, 19.446], [9.601, 9.027, 18.657], [6.913, 4.187, 13.548], [3.85, 2.696, 19.303], [9.802, 9.86, 16.96], [3.897, 6.009, 19.301], [9.013, 9.091, 15.706], [7.675, 4.617, 17.425], [1.852, 1.041, 16.049], [8.243, 6.808, 12.576], [4.797, 9.25, 13.394], [9.166, 8.801, 11.373], [1.031, 9.035, 16.799], [4.748, 8.33, 15.801], [7.99, 5.813, 16.57], [9.449, 4.242, 13.02], [2.849, 8.578, 16.5], [8.145, 7.121, 17.284], [8.091, 5.299, 13.906], [1.391, 6.034, 19.379], [9.163, 5.311, 15.536], [4.47, 5.004, 11.818], [4.336, 8.206, 14.303], [2.986, 3.948, 15.367], [2.38, 1.306, 17.44], [8.581, 0.603, 17.512], [9.026, 7.24, 11.341], [2.784, 8.013, 14.563], [2.709, 5.065, 13.841], [2.553, 4.486, 16.925]]}, "structure_after_r2SCAN": {"cell_angstrom": [10.5, 10.5, 30.0], "elements": "Si O Si O O Si Si O Si O O O O Si O Si O O O O Si O Si O O Si Si Si O O O O Si O O Si O O O Si O O O Si O Si O O O O O O O Si Si O O O O O O O Si Si Si O Si O O Si O O O Hf O O O Hf Hf O Hf O O O O O O O O O O Hf O O O Hf O O O Hf O O O O O Hf O O O Hf O Hf O Hf Hf O Hf O O O O O Hf Hf O Hf Hf O O O Hf O Hf Hf O O Hf O O O Hf O Hf Hf O O O O Mo O O O P O O O O O P O Mo O Mo O O O P Mo O O P O O O", "tags": "000011000110111111111010000111101010110101001101010011001110000000001100122111212212122122211111112122112221221221221211122211112212211221222111111111111111111111111111111111", "positions_angstrom": [[4.75, 7.036, 8.395], [2.42, 5.132, 5.649], [0.911, 1.338, 5.914], [9.968, 1.146, 5.145], [8.334, 2.189, 11.629], [7.365, 5.741, 9.044], [4.015, 5.354, 6.027], [6.361, 6.863, 8.605], [9.177, 10.267, 5.578], [10.381, 8.781, 9.241], [5.948, 0.48, 11.543], [8.077, 5.046, 7.748], [3.525, 10.62, 15.334], [4.44, 0.349, 10.926], [6.489, 4.745, 9.926], [3.816, 5.977, 12.838], [1.791, 2.181, 9.743], [0.527, 2.3, 11.974], [4.606, 0.754, 9.31], [2.28, 8.068, 9.438], [2.411, 3.605, 9.267], [4.184, 5.686, 7.636], [3.311, 7.91, 10.7], [8.884, 2.545, 7.86], [4.571, 6.675, 5.239], [6.017, 2.934, 6.002], [1.333, 4.062, 6.243], [6.867, 1.729, 11.033], [5.159, 4.42, 15.845], [10.469, 6.586, 11.316], [3.898, 9.349, 10.969], [9.097, 10.41, 7.218], [0.37, 5.386, 10.195], [2.568, 8.235, 5.258], [3.205, 1.218, 11.617], [8.727, 3.839, 6.887], [2.865, 7.025, 11.954], [7.085, 1.389, 9.443], [7.56, 3.459, 5.797], [10.169, 9.831, 10.396], [10.188, 4.301, 6.25], [5.785, 2.873, 11.321], [1.618, 2.688, 5.408], [0.97, 7.788, 8.611], [0.41, 6.249, 8.813], [9.648, 3.158, 11.767], [4.386, 8.223, 7.335], [9.804, 4.167, 10.433], [6.209, 0.022, 7.254], [9.617, 0.665, 9.653], [0.701, 8.116, 7.076], [10.209, 9.089, 5.058], [1.831, 4.745, 10.301], [1.649, 1.41, 11.171], [6.171, 10.5, 5.624], [0.667, 1.459, 7.514], [8.384, 6.675, 10.04], [4.013, 3.671, 9.481], [4.411, 7.029, 9.938], [5.818, 1.536, 5.163], [7.659, 10.104, 5.048], [1.819, 3.884, 7.764], [4.148, 8.184, 5.712], [5.887, 1.155, 8.364], [1.2, 8.951, 5.772], [4.926, 4.071, 5.61], [9.696, 1.158, 8.104], [5.078, 9.391, 5.123], [0.988, 10.385, 11.142], [5.124, 4.128, 10.6], [1.77, 10.483, 5.784], [5.759, 2.565, 7.573], [7.838, 9.868, 19.285], [5.142, 2.887, 24.512], [1.142, 9.891, 22.924], [7.505, 4.611, 21.228], [5.169, 6.68, 13.398], [6.495, 9.883, 20.827], [7.808, 8.137, 23.409], [4.154, 8.819, 17.619], [5.145, 6.386, 24.511], [3.999, 1.138, 24.934], [2.275, 1.157, 21.287], [6.441, 8.135, 24.881], [2.324, 8.113, 21.272], [1.144, 6.389, 22.923], [6.392, 9.89, 22.925], [10.213, 4.638, 21.107], [1.189, 4.637, 24.878], [8.918, 2.887, 23.12], [8.92, 6.387, 23.118], [3.515, 4.665, 19.668], [7.598, 8.106, 21.253], [10.008, 6.265, 19.254], [5.007, 4.664, 21.122], [6.115, 6.419, 20.769], [7.389, 6.033, 15.402], [2.156, 2.929, 19.409], [9.248, 4.637, 24.931], [0.841, 6.373, 20.791], [6.39, 2.888, 22.925], [4.0, 8.138, 24.933], [9.935, 2.981, 19.264], [3.247, 6.612, 16.248], [1.139, 2.886, 22.921], [10.394, 2.886, 24.508], [3.998, 4.638, 24.936], [1.335, 0.986, 16.278], [6.44, 4.636, 24.881], [10.396, 9.886, 24.512], [7.588, 1.185, 21.252], [10.393, 6.386, 24.508], [1.192, 1.138, 24.88], [8.759, 4.646, 19.56], [2.557, 4.637, 23.408], [3.67, 9.888, 23.121], [3.426, 1.34, 19.49], [6.392, 6.387, 22.924], [10.29, 8.262, 20.768], [7.474, 6.411, 19.335], [2.246, 4.671, 21.279], [9.25, 1.139, 24.936], [5.144, 9.887, 24.51], [7.807, 1.137, 23.41], [7.421, 2.882, 19.259], [1.08, 9.841, 20.82], [8.844, 7.957, 19.28], [2.932, 2.664, 15.42], [3.667, 2.888, 23.123], [3.671, 6.386, 23.121], [6.109, 2.907, 20.769], [6.44, 1.139, 24.883], [2.557, 1.136, 23.406], [3.476, 8.008, 19.453], [5.122, 8.392, 20.594], [8.919, 9.888, 23.127], [2.559, 8.137, 23.407], [5.112, 0.85, 20.537], [9.25, 8.134, 24.935], [1.191, 8.139, 24.879], [7.806, 4.637, 23.407], [10.302, 0.899, 20.582], [8.719, 1.334, 19.346], [11.287, 2.882, 20.805], [2.498, 9.904, 19.372], [10.392, 9.106, 18.283], [7.038, 4.229, 13.61], [4.667, 2.991, 19.347], [10.536, 10.153, 16.8], [4.693, 6.311, 19.287], [9.719, 9.544, 15.466], [8.449, 4.801, 17.402], [2.887, 1.226, 16.125], [8.28, 6.798, 12.555], [5.821, 9.062, 13.052], [9.192, 8.792, 11.359], [1.7, 8.84, 16.345], [5.374, 8.246, 15.466], [8.589, 5.966, 16.487], [9.531, 4.251, 12.979], [3.402, 8.362, 16.094], [8.756, 7.325, 17.096], [8.239, 5.341, 13.878], [2.206, 6.418, 19.316], [9.577, 5.495, 15.304], [4.37, 4.945, 11.719], [5.049, 8.206, 13.958], [3.496, 4.462, 15.788], [3.529, 1.345, 17.496], [9.375, 0.881, 17.441], [9.053, 7.235, 11.311], [3.468, 8.313, 14.104], [3.001, 5.138, 13.95], [3.048, 4.57, 17.409]]}, "run_times": ["melt and quench of 2 cells with the learned potential PET-MAD, 64 runs (174 atoms): 2,265 to 5,448 s each on 4 vCPUs (AMD EPYC, Intel Xeon).", "r²SCAN relaxation, 127 runs (174 atoms): 117 to 1,138 s each on 16 vCPUs (AMD EPYC, Intel Xeon).", "HSE06 single point, 4 runs (174 atoms): 547 to 857 s each on 16 vCPUs (AMD EPYC)."]}